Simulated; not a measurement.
{"formula": "MoPt2Ge3", "space_group": "Pmc2_1", "property": "electric field gradients and quadrupole couplings", "method": {"name": "r²SCAN", "program": "dft", "known_error": "These runs use's own PAW data, which differ from the ground state's."}, "notes": ["The gradients are for atoms at rest. Vzz is the tensor's principal value of largest size. A coupling is the size of eQVzz/h, for the isotope's tabulated quadrupole moment Q (Stone, IAEA, INDC(NDS)-0833, 2021). A site's number counts its element's sites in the structure's order.", "Spin–orbit coupling is left out, which can move the gradients at and beside Pt. In our tests it moved some heavy elements' by next to nothing, and Bi's in Bi₂Se₃ by over half."], "caution": "Some of these results are doubtful; see the notes after them.", "structure": {"cell": {"a": 3.615, "b": 9.397, "c": 5.628}, "sites": [["Mo", "2a", 0, 0.1048, 0], ["Pt", "2a", 0, 0.2104, 0.4963], ["Pt", "2b", 0.5, 0.4651, 0.5008], ["Ge", "2a", 0, 0.3787, 0.8317], ["Ge", "2b", 0.5, 0.0632, 0.6765], ["Ge", "2b", 0.5, 0.2761, 0.1872]], "relaxed_in": "r²SCAN", "starting_structure": "a calculated one from the Alexandria database"}, "values": {"sites": {"Mo": {"Vzz_1e21_V_per_m2": -3.66, "asymmetry": 0.75, "isotope": "95Mo", "quadrupole_coupling_size_MHz": 1.95, "highest_NQR_line_MHz": 0.537}, "Pt1": {"Vzz_1e21_V_per_m2": 9.89, "asymmetry": 0.76, "Vzz_axis": "along a"}, "Pt2": {"Vzz_1e21_V_per_m2": 6.43, "asymmetry": 0.92, "Vzz_axis": "along a"}, "Ge1": {"Vzz_1e21_V_per_m2": -7.77, "asymmetry": 0.36, "isotope": "73Ge", "quadrupole_coupling_size_MHz": 36.8, "highest_NQR_line_MHz": 6.07}, "Ge2": {"Vzz_1e21_V_per_m2": -10.0, "asymmetry": 0.88, "isotope": "73Ge", "quadrupole_coupling_size_MHz": 47.4, "highest_NQR_line_MHz": 7.39}, "Ge3": {"Vzz_1e21_V_per_m2": 9.73, "asymmetry": 0.64, "isotope": "73Ge", "quadrupole_coupling_size_MHz": 46.1, "highest_NQR_line_MHz": 7.42}}}, "ground_state": {"method": "r²SCAN", "program": "dft", "energy_above_hull_meV_per_atom": 0, "magnetic_order": "none"}, "notes_on_the_results": {"notes": ["By Löwdin's projections in the DFT code, Pt1's d orbitals hold 8.95 electrons, and dxy + dx²−y² − (dxz + dyz)/2 − dz² is −0.03, with z along the axis of Vzz; Pt2's d orbitals hold 8.95 electrons, and dxy + dx²−y² − (dxz + dyz)/2 − dz² is −0.06, with z along the axis of Vzz. These counts move charge from anions to cations, so they compare only between sites with like neighbours, and to about 0.03 electron. A positive imbalance makes Vzz more positive, but uneven p orbitals, which aren't counted, often outweigh it.", "The gradient at Pt1 and Pt2 is what is left of large parts that cancel.", "At Mo, Ge1, Ge2 and Ge3, a coarser mesh of k-points may change the gradient by up to a quarter, or by 0.04 × 10²¹ V/m² where it is small.", "We haven't compared a gradient at Pt1 and Pt2 with measurement, so the known error doesn't cover it.", "Where the asymmetry is near 1, Vzz's sign and axis say little."]}, "run_times": {"this_property": ["r²SCAN single point with electric field gradients (12 atoms, 960 k-points): 3.9 min on 4 vCPUs (Intel Xeon).", "r²SCAN single point with electric field gradients on a coarser k-mesh as a check (12 atoms, 462 k-points): 34 s on 4 vCPUs (Intel Xeon).", "r²SCAN single point (12 atoms, 462 k-points): 96 s on 4 vCPUs (AMD EPYC).", "Together these used 24 vCPU-minutes."]}}